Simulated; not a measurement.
{"formula": "SrAgGa3", "space_group": "I4mm", "property": "relaxed structure and formation energy", "method": {"name": "r²SCAN", "program": "dft", "known_error": "On alloys and other crystals with few anions or none in our tests, it missed measured formation enthalpies by 0.05 eV per atom and volumes by 1.5% on average. Its competing phases and elements may have used any of our builds. Put on one zero, their energies agreed within 0.13 meV per atom in nine of ten, but about one magnetic run in fifty ended in another state."}, "notes": ["A learned potential took the relaxation's first steps, and DFT finished it. No distortion of lower symmetry was looked for, except any that an order of spins or orbitals brings, so the crystal may be unstable against one.", "The hull is built from a list of measured and predicted phases of these elements, in the same method. Most of those were relaxed by a learned potential and then loosely by DFT, which in a few left the potential's cell as it was.", "In our tests the cohesive energies of 22 transition metals missed by 0.4 eV per atom on average, and a compound carries its elements' errors in proportion.", "The states at the Fermi level are averaged over about 0.1 eV.", "A label such as Ga1 counts that element's sites, in the structure's order.", "The formation energy is relative to fcc Sr (ferromagnetic in r²SCAN, unlike the real metal; the moments lower that metal by about 8 meV per Sr atom), fcc Ag and α-Ga."], "values": {"formation_energy_eV_per_atom": -0.407, "energy_above_hull_meV_per_atom": 21, "cohesive_energy_eV_per_atom": 3.04, "band_gap_eV": 0.0, "states_at_fermi_level_per_eV_per_atom": 0.33, "unenhanced_sommerfeld_coefficient_mJ_per_K2_per_mol_of_atoms": 0.78, "density_g_per_cm3": 6.3, "volume_Å3_per_atom": 21.32, "magnetic_order": "none", "dimensions_of_bonding": 3, "is_polar": true, "nearest_neighbours_Å": {"Ag–Ga": 2.61, "Ga–Ga": 2.65, "Sr–Ga": 3.33}, "neighbours": {"Sr": "12 Ga (4 at 3.33, 4 at 3.53 and 4 at 3.59 Å) and 4 Ag at 3.35 Å", "Ag": "5 Ga (1 at 2.61 and 4 at 2.66 Å) and 4 Sr at 3.35 Å", "Ga1": "1 Ag at 2.61 Å, 4 Ga at 2.65 Å and 4 Sr at 3.33 Å", "Ga2": "6 Ga (2 at 2.65 and 4 at 3.07 Å), 2 Ag at 2.66 Å and 4 Sr (2 at 3.53 and 2 at 3.59 Å) [distorted cuboctahedron]"}, "lowest_mixture_of_other_formulas": [{"formula": "Sr2AgGa7", "space_group": "P-4m2", "share_of_atoms": 0.667, "formation_energy_eV_per_atom": -0.452, "structure_is_by_analogy": true}, {"formula": "SrGa2", "space_group": "P6/mmm", "share_of_atoms": 0.2, "formation_energy_eV_per_atom": -0.602, "structure_is_from": "the Materials Project"}, {"formula": "Ag", "share_of_atoms": 0.133}], "energy_above_that_mixture_meV_per_atom": 15}, "structure": {"cell": {"a": 4.343, "c": 11.306}, "sites": [["Sr", "2a", 0, 0, 0], ["Ag", "2a", 0, 0, 0.3821], ["Ga", "2a", 0, 0, 0.613], ["Ga", "4b", 0, 0.5, 0.2466]], "relaxed_in": "r²SCAN", "before_relaxation": {"source": "a calculated one from the Alexandria database", "space_group": "I4mm", "cell": {"a": 4.415, "c": 11.337}, "sites": [["Sr", "2a", 0, 0, 0], ["Ag", "2a", 0, 0, 0.3818], ["Ga", "2a", 0, 0, 0.6131], ["Ga", "4b", 0, 0.5, 0.2464]]}}, "notes_on_the_results": {"notes": ["The crystal lies 21 meV per atom above another structure of this formula, one built by analogy with a form of SrCdGa₃, in space group I-4m2. That structure has a formation energy of −0.428 eV per atom and 21.1 Å³ per atom, and is listed with 5 atoms in its primitive cell. On its own mesh of k-points, that structure's gap is zero in r²SCAN.", "The relaxed crystal is itself among the listed phases, one built by analogy with a form of SrAgAl₃.", "No moments survive from a start with parallel spins."]}, "run_times": {"relaxation_and_ground_state": ["The learned potential PET-MAD, first guess at the structure, which DFT may not use (5 atoms): 7 s on 4 vCPUs (AMD EPYC).", "r²SCAN single point, 4 runs (5 atoms): from 7 s (288 k-points, light settings) to 15 s (864 k-points) on 4 vCPUs (Intel Xeon), summing to 43 s.", "r²SCAN relaxation, 2 runs (5 atoms): 10 s (400 k-points, 5 steps) and 19 s (864 k-points, 6 steps) on 4 vCPUs.", "r²SCAN single point with band energies (5 atoms, 400 k-points, bands at 184 k-points): 24 s on 4 vCPUs (Intel Xeon).", "Together these used 6.9 vCPU-minutes."]}}